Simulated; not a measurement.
{"formula": "Li3Ba2MgBi4", "space_group": "P-4m2", "property": "Bader charges", "method": {"name": "r²SCAN+rVV10, with Bader's analysis of the density", "program": "our DFT code", "known_error": "In our tests on over 100 crystals, our DFT code's and VASP's mean charges of an element differed by 0.01 e in the median, and by about 0.3 e at most, in perchlorates, where our DFT code's match a calculation with all the electrons."}, "notes": ["Sites are numbered by element in the order of the structure's list, and are given only where an element's atoms differ by 0.05 e or more.", "A Bader charge is not an oxidation state: in a salt it's usually smaller, and in an alloy it also counts how the atoms share the space.", "Our own script averages the atoms' charges, and gives any maximum of the density on a bond between two like atoms of a non-metal or metalloid to those atoms.", "Electrons between the atoms, as in an electride, count as an atom's unless the density has a maximum there.", "The values leave out spin–orbit coupling."], "structure": {"cell": {"a": 4.884, "c": 11.929}, "sites": [["Li", "1a", 0, 0, 0], ["Li", "2g", 0, 0.5, 0.3707], ["Ba", "2g", 0, 0.5, 0.7432], ["Mg", "1b", 0.5, 0.5, 0], ["Bi", "1c", 0.5, 0.5, 0.5], ["Bi", "1d", 0, 0, 0.5], ["Bi", "2g", 0, 0.5, 0.1387]], "relaxed_in": "r²SCAN+rVV10", "starting_structure": "a calculated one from the Alexandria database"}, "values": {"mean_charges_e": {"Li": 0.86, "Ba": 1.27, "Mg": 1.48, "Bi": -1.65}, "charges_of_unlike_sites_e": {"Bi1": -1.1, "Bi2": -1.1, "Bi3": -2.2}, "mean_basin_volumes_Å3": {"Li": 3.9, "Ba": 30.1, "Mg": 8.5, "Bi": 51.0}}, "ground_state": {"method": "r²SCAN+rVV10", "program": "our DFT code", "energy_above_hull_meV_per_atom": 0, "magnetic_order": "none"}, "run_times": {"this_property": ["Our DFT code, r²SCAN+rVV10 single point with Bader charges (10 atoms, 294 k-points): 50 s on 4 vCPUs (Intel Xeon)."]}}